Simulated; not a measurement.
{"formula": "Eu3NpO7", "space_group": "P-1", "property": "Mössbauer parameters", "of": {"nucleus": "151Eu"}, "method": {"name": "r²SCAN", "program": "dft", "known_error": "In our tests its isomer shifts missed 26 measured ones by 1.3 mm/s on average, of a range of 14."}, "notes": ["The parameters are for atoms at rest. Velocities are for the γ ray of 21.54 keV. The coupling is eQVzz, for the ground level's tabulated quadrupole moment Q of +903 mb (Stone, IAEA, INDC(NDS)-0833, 2021). A site's number counts its element's sites in the structure's order.", "The isomer shift is against EuF₃, from the density at the nucleus by a straight line that is fitted to the measured shifts of 26 sites. It spreads the shifts of Eu(II) about half as widely again as they are measured. For Eu(III) it has held only in oxides and a fluoride. Beside Cl and Br, r²SCAN left that ion partly divalent, and its shift 4 mm/s too low. We haven't compared this nucleus's calculated couplings with measured ones.", "Spin–orbit coupling is left out, which can move the gradients at and beside Eu and Np. In our tests it moved some heavy elements' by next to nothing, and Bi's in Bi₂Se₃ by over half.", "The gradients are those of the magnetic state, whose order, uneven filling of the orbitals or slight distortion can give a site a gradient or an asymmetry that the structure's symmetry forbids.", "In a metal, Eu that is really trivalent or of intermediate valence can come out too nearly divalent, with a shift that is several mm/s too low.", "The remaining notes are on the crystal's structure and ground state.", "r²SCAN can make the volume of a compound of divalent Eu 5% too small. It also binds trivalent Eu too weakly, by about 0.6 eV for each Eu atom beyond its usual error, in our test against measurement.", "A partly filled 5f shell has several states in r²SCAN, and a calculation can end in one that is up to 0.1 eV per atom above the lowest, with another gap and another ranking of the magnetic orders.", "The ground state's moments on neptunium are the spins alone, without the orbital moments that spin–orbit coupling brings. The real moments on neptunium, and their order, may be quite different, or they may vanish.", "r²SCAN can give a metal moments that are too large, or that the real one lacks, and can choose the wrong order."], "caution": "The crystal's structure or ground state is in some doubt; see the notes after the results.", "structure": {"cell": {"a": 6.592, "b": 6.651, "c": 7.978, "alpha": 89.69, "beta": 72.7, "gamma": 81.81}, "sites": [["Eu", "2i", 0.003, 0.5389, 0.2482], ["Eu", "2i", 0.4656, 0.2772, 0.3803], ["Eu", "2i", 0.4837, 0.2626, 0.8864], ["Np", "1a", 0, 0, 0], ["Np", "1b", 0, 0, 0.5], ["O", "2i", 0.0604, 0.2842, 0.0175], ["O", "2i", 0.0669, 0.29, 0.4536], ["O", "2i", 0.0937, 0.8867, 0.2251], ["O", "2i", 0.3078, 0.9336, 0.4722], ["O", "2i", 0.3281, 0.9368, 0.8795], ["O", "2i", 0.3566, 0.4345, 0.6659], ["O", "2i", 0.3603, 0.4481, 0.1554]], "relaxed_in": "r²SCAN", "starting_structure": "a guess, made by putting other elements into another crystal's structure, and relaxing or resizing it with learned potentials"}, "values": {"sites": {"Eu1": {"isomer_shift_mm_per_s": -2.1, "quadrupole_coupling_mm_per_s": null}, "Eu2": {"isomer_shift_mm_per_s": -3.2, "quadrupole_coupling_mm_per_s": null}, "Eu3": {"isomer_shift_mm_per_s": -4.3, "quadrupole_coupling_mm_per_s": null}}, "mean_isomer_shift_mm_per_s": -3.2}, "ground_state": {"method": "r²SCAN", "program": "dft", "energy_above_hull_meV_per_atom": 0, "magnetic_order": "ferrimagnetic"}, "notes_on_the_results": {"notes": ["At Eu1 the calculation gives a quadrupole coupling eQVzz of −13.78 mm/s, from Vzz = −11.0 towards a neighbouring O and η = 0.30, with Vzz in 10²¹ V/m².", "At Eu2 the calculation gives a quadrupole coupling eQVzz of −14.47 mm/s, from Vzz = −11.5 at 25° to its shortest bond (to O) and η = 0.55, with Vzz in 10²¹ V/m².", "At Eu3 the calculation gives a quadrupole coupling eQVzz of +12.86 mm/s, from Vzz = +10.2 at 85° to its shortest bond (to O) and η = 0.94, with Vzz in 10²¹ V/m².", "No quadrupole coupling is given as a value, since the f shell isn't half full, and this calculation can't be relied on for which of its orbitals are filled.", "No hyperfine field is given, since in our tests at Eu and Gd its contact part was 3 to 8 times the whole measured field.", "The remaining notes are on the crystal's structure and ground state.", "Its Eu has a moment of about 6 μB, which marks it as trivalent, or nearly so. The real trivalent ion has no moment in its ground state, since its orbital moment, which is left out here, cancels its spin. r²SCAN also puts its one empty majority-spin 4f level at or just above the Fermi level, which closes any real gap or makes it far too narrow.", "The ground state's Fermi level lies less than 0.1 eV above a gap of about 0.3 eV, with 2 electrons between them for every 22 atoms. r²SCAN puts europium's filled 4f states too high, which often closes a gap, and then makes its magnetic order unreliable. In that functional the crystal's electrons nearly fill whole bands, so the real one may well be a semiconductor. r²SCAN puts the filled 5f levels of neptunium too high and the empty ones too low, which can close a gap, and then makes its magnetic order unreliable. Such salts are usually insulators, so the real crystal may well have a gap."]}, "run_times": {"this_property": ["r²SCAN single point with electric field gradients, 2 runs (22 atoms, spin-polarised): 13 min (320 k-points) and 14 min (630 k-points) on 16 vCPUs."]}}